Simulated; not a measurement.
{"formula": "CaBr2", "space_group": "Pnnm", "property": "relaxed structure and ground state", "method": {"name": "r²SCAN+D4", "program": "dft", "in_general": "The crystal is relaxed with density functional theory in a plane-wave PAW code, using r²SCAN+D4, with spin. That is r²SCAN, a meta-GGA functional, with the D4 correction for dispersion forces. DFT starts from a learned potential's guess (PET-MAD or PET-OMat) where that lies near the starting structure, and from the starting structure too where the guess goes far. A few collinear magnetic orders are tried wherever a moment survives, and the relaxation keeps the starting symmetry unless such an order lowers it. All this is at 0 K, for perfectly ordered crystals, without zero-point energy, spin–orbit coupling or a Hubbard U. D4 adds an attraction between pairs of atoms, whose strength goes by their elements, their numbers of neighbours and their estimated charges, and a term for triples. For many elements the pairs' strength can change abruptly with the number of neighbours, which put steps of up to 40 meV per atom in the energies of their measured crystals as we scaled the cells. Such steps turned up with Be, Na, Mg, K, Ca, Cr, Mn, Fe, Co, Ni, Rb, Sr, Tc, Ru, Pd, In, Sn, Cs, Ba, Eu, Re, Os, Tl and Pb, though seldom with some of them. Smaller ones, of up to about 7 meV per atom, also turned up with some of the other elements, most often Mo and W."}, "notes": ["The dispersion term of r²SCAN+D4 can change abruptly with an atom's number of neighbours. As we scaled measured crystals' cells, this put steps of up to 25 meV per atom in the energies of some with Ca. We didn't check this crystal or its elements' references for such a step. One could make its cell and energy wrong."], "values": {"volume_Å3_per_atom": 32.45, "density_g_per_cm3": 3.41, "formation_energy_eV_per_atom": -2.309, "band_gap_eV": 5.15, "least_direct_gap_eV": 5.15, "magnetic_order": "none"}, "structure": {"cell": {"a": 6.531, "b": 6.909, "c": 4.315}, "sites": [["Ca", "2a", 0, 0, 0], ["Br", "4g", 0.2593, 0.341, 0]], "relaxed_in": "r²SCAN+D4", "starting_structure": "a measured one from the Crystallography Open Database", "before_relaxation": {"space_group": "Pnnm", "cell": {"a": 6.584, "b": 6.871, "c": 4.342}, "sites": [["Ca", "2a", 0, 0, 0], ["Br", "4g", 0.275, 0.325, 0]]}}, "measured": ["Measured at an unlisted temperature: a = 6.584 Å, b = 6.871 Å and c = 4.342 Å (Brackett et al., Journal of Inorganic and Nuclear Chemistry 25, 1295, 1963; COD 4031227). The relaxed volume is 0.9% smaller. In the measured cell, the relaxed fractional coordinates put every atom within 0.16 Å of its measured place."], "notes_on_the_results": {"notes": ["Relaxed CaBr₂: space group Pnnm, 6 atoms in the primitive cell, 32.45 Å³ per atom, 3.41 g/cm³", "Neighbours: Ca has 6 Br (4 at 2.89 and 2 at 2.90 Å) [CaBr₆ octahedron, angles 83 to 97°]. Br has 3 Ca (2 at 2.89 and 1 at 2.90 Å).", "Formation energy: −2.309 eV per atom, from fcc Ca (space group Fm-3m) and solid Br₂ (space group Cmce).", "Magnetism: no moments survive from a start with parallel spins.", "Band gap (r²SCAN+D4): 5.15 eV, direct, at Γ."]}, "run_times": {"this_calculation": ["r²SCAN+D4 single point, 2 runs (6 atoms): 8 s (48 k-points, spin-polarised) and 12 s (192 k-points) on 4 vCPUs (Intel Xeon).", "r²SCAN+D4 relaxation (6 atoms, 48 k-points, 5 steps): 10 s on 4 vCPUs (Intel Xeon).", "r²SCAN+D4 single point with band energies, 2 runs (6 atoms, 48 k-points): 6 s (bands at 4 k-points) and 12 s (bands at 87 k-points) on 4 vCPUs (Intel Xeon).", "Together these used 3.2 vCPU-minutes."]}}